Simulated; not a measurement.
{"film": "amorphous In–Sn oxide (In:Sn = 1:1)", "defect": "one added H", "series": "Added H atoms in amorphous In–Sn oxide (In:Sn = 1:1), from site to site", "method": "Plane-wave PAW DFT in our DFT code, at the one k-point (¼, ¼, ¼) and at the film's own fixed lattice. r²SCAN found the structures, with the middle of a smooth cutoff at 330 eV in the searches and then at 540 eV. HSE06, DD-PBE0 and HISS are single points at those structures, at 510 eV. DD-PBE0 has 1/ε∞ = 0.252 of exact exchange, by the film's calculated ε∞, and HISS is a double range-separated hybrid. An even number of electrons was relaxed without spin, and then tested for a lower magnetic state in r²SCAN, but in the hybrids only at saddles with a narrow gap. \"HSE06, relaxed\" is no single point, but has each structure converged again in HSE06. At each charge DFT relaxed starting structures about the site, and for a full shell that stayed there a learned potential proposed more. The lowest form at the site was taken, which needn't be the lowest in the cell. Where hops were searched, it then settled, step by step, into any lower minimum that it reaches with its electrons kept, either over less than 0.2 eV or, if that minimum is no hop away, by a way no higher than its lowest hop. Values are for the settled form unless they say otherwise. H was searched throughout one sphere, of radius 3.5 Å about an O, so its forms lie at different places. At +1 it's a hydroxyl. At −1 it was searched as H⁻ on metal, and separately as a hydroxyl beside two electrons that metals trap within 4.2 Å of the H, and a level takes the lower of those in each method unless it says otherwise. That second search mostly began by drawing two metals together as the O between them made way, or by making room for a lone pair on any Sn, Sb or Ge. It had no learned potential, hops or settling, so how fast its form arises is unknown, and charge 0 wasn't started from it. A formation energy has the Fermi level at the conduction edge, counts O from ½O₂ and H from ½H₂ at rest, and has Kumagai and Oba's correction for a charge's images. A level (q/q′) is the Fermi level at which those charges tie. Levels are counted from the same method's conduction edge in the perfect cell, with its atoms at rest, so a negative one is in the gap and a positive one in the band. That edge is at Γ, from a 2×2×2 mesh. Electrons that spread over more than a quarter of the atoms are the band's, and give no value. Atoms' shares and charges, lengths and harmonic wavenumbers are r²SCAN's. A free energy adds the ideal gas and three modes for each atom that comes or goes, and no other change in the film's vibrations or edges. To see whether the glass itself had relaxed, each full shell's form was undone, with any missing O put back in the best of up to 25 holes. A form one hop away wasn't, and may include such a gain. It's the end of one of the lowest few hops, and others may end lower. A metal counts as bonded to O and to H within 2.65 and 2.45 Å for In and 2.6 and 2.35 Å for Sn. A bond to O is broken or made if it passes that by 0.15 Å on both sides. Coordinates are in Å from the O, the vacant site, the H or the middle of two H.", "film's_making": "The film is modelled by 6 cubic and periodic cells of 154 atoms, with no surface and no hydrogen of their own. They're fully oxidised (In at +3, Sn at +4), so no cation dopes them, and they have no carriers. A learned potential cooled each from a melt, at 30 K/ps from 1,900 to 700 K, at no pressure. Its cations began mixed at random, and cells so small can't show whether they would separate. 1 more of this film's cells was dropped for beginning to crystallise. r²SCAN relaxed the cells to zero pressure, though a cube keeps a shear stress, mostly of 1 to 2 GPa, and aged them: it put a vacancy (neutral, and +2) or a proton at each O, or a hydride beside each metal atom, relaxed, undid that and relaxed again, and kept forms that were over 0.04 eV lower with no O–O or metal–metal bond. A wider search can still find lower ones. A sputtered or ALD film isn't made so, and its structure may differ.", "known_errors": "A random sample of defects was repeated, across some tens of amorphous oxides of In or Sn with various other cations. At the same structures, 34 r²SCAN levels differed in VASP by 0.03 eV, and 70 formation energies by 0.05 (root mean squares; 2 and 4% of the gap). From each method's conduction edge, 136 levels lay on average 0.53 eV higher in r²SCAN than in the RPA with G₀W₀'s edge, and 0.38 higher in HSE06 (20 and 14% of G₀W₀'s gap). DD-PBE0's and HISS's differed from the RPA's by 2 and 4% of it (root mean squares), though their gaps are 19 and 23% wider. None of those was a one-electron level, or that of a hydroxyl's own search. At 16 sites in ten oxides with other cations than In, Ga and Zn, about 50% more starts were added to r²SCAN's search for a hydroxyl at −1. Fourteen kept their energy within 0.05 eV. One came out 0.09 eV higher, and one 0.74 lower, which lowers its level by about a third of r²SCAN's gap. The following tests are of the same methods in amorphous In–Ga–Zn oxides. At 34 sites r²SCAN's search was repeated with twice the effort and another seed. Of their 60 forms, 49 kept their energy within 0.05 eV. Seven came out lower, by up to 0.4 eV (about 30% of r²SCAN's gap), and four higher, by up to 0.75. Forms in five compositions were relaxed again in cells eight times as large, in r²SCAN at the lower cutoff and with no new search. Some bare vacancies then gave their electrons to the band, and fell by 0.4 to 1.5 eV (30% of r²SCAN's gap or more), so the small cell can hold forms that a film wouldn't. They were all three neutral ones whose filled level lay within 0.3 eV of the conduction edge, three of 13 from there to 0.7, and seven of nine at +1 within 0.6, but none of 13 deeper forms. With electrons kept at the defect, 39 levels moved by 0.05 eV (root mean square; 4% of that gap), and 81 formation energies by 0.06, but 20 others, in which more than five atoms move over 0.5 Å, by 0.18 (15%). Those tests were made before the hydroxyl was searched at −1. With about twice the starts its energy stayed within 0.05 eV at 17 of 24 sites, fell at six, by up to 0.3 eV (about 25% of r²SCAN's gap), and rose at one, by 0.4. A site then also starts from the whole cell's other minima, which lowered about one in eight, by a median of 0.3 eV and up to 1.2. Others may be missed by as much. In cells eight times as large, 20 forms with two electrons trapped beside one H were relaxed again too. Five of the nine whose filled level lay over r²SCAN's conduction edge or within 0.3 eV of it gave them to the band, but none of 11 deeper ones. With their electrons kept, their levels moved by 0.05 eV (root mean square; 3% of r²SCAN's gap). With the hydroxyl, 13 r²SCAN levels differed in VASP by 0.02 eV (2% of the gap), and 11 lay on average 0.57 eV over the RPA's, HSE06's 0.36 over, DD-PBE0's 0.04 under and HISS's 0.06 over (19, 12, 1 and 2% of G₀W₀'s gap). The correction for images puts its whole charge at the H, which by a model of two point charges lowers its level by about 0.02 eV.", "lab_check": "Nothing that this method gives for defects in this film has been checked against measurements. Against six measured amorphous oxides with Sn or Mg, HSE06's gaps were on average 31% too narrow, and HISS's and DD-PBE0's 12 and 15% off (root mean squares). What follows is of the same method in oxides of In, Ga and Zn alone. We found no measured thermodynamic level or formation energy of this defect in an amorphous film, so those and their trends with composition are unchecked. r²SCAN and HSE06 make H a shallow donor in crystalline ZnO, In₂O₃ and β-Ga₂O₃, as H or muonium is observed to be, while DD-PBE0 and HISS put its (+1/−1) level 0.3 eV under β-Ga₂O₃'s conduction edge. In dense amorphous InGaZnO₄ each method makes the lowest H⁺ stabler than the lowest H⁻ up to the conduction edge, in all eight cells, and in HSE06 no neutral atom was stable at any of 58 sites, as measured carriers and muons imply. A hydroxyl beside two trapped electrons, which was searched after that check, is stabler than the cell's lowest H⁺ at the edge in one of them in DD-PBE0 and HISS, and in none in r²SCAN or HSE06. With no bar set, H⁻'s filled level there (at the 50 or so sites where it stood out from the valence band) was on average 27% shallower in HSE06 than a measured state that grows with H but may be OH's, and 3 to 6% deeper in HISS and DD-PBE0. Five of hydrogen's harmonic wavenumbers in crystalline ZnO and In₂O₃ were 5.3% from measured ones in r²SCAN (root mean square, with the stretches' anharmonicity taken out), which just misses our bar of 5%. HSE06's gap of amorphous InGaZnO₄ is 21% under measured ones, and DD-PBE0's and HISS's are 8 to 9% over.", "cell": {"atoms": "In28 Sn28 O98", "side_Å": 12.61, "film's_density_g/cm³": 6.7}, "site": "cell 3, site 137, an O that was chosen at random, apart from its cell's others", "cell's_gap_eV": {"r²SCAN": 0.71, "HSE06": 1.7, "DD-PBE0": 2.42, "HISS": 2.7, "HSE06, relaxed": 1.74}, "calculated_static_permittivity_in_the_correction": 15.3, "charges": [{"charge": "+1", "starting_structures": "61, of which 3 went to another place or bonding", "hydrogen_is": "a hydroxyl", "hydrogen": [{"nearest_O_Å": 0.999, "next_O_Å": 1.63, "between_those_O_Å": 2.61, "nearest_O's_metals": "In at 2.16 Å (5 O), In at 2.16 Å (6 O)", "Bader_charge_e": 0.61}], "from_the_chosen_site_Å": 3.41, "film's_change": {"furthest_move": "In by 0.68 Å", "move_over_0.5_Å": "1 In", "bonds_made": "1 In–O"}, "atoms_within_3.5_Å_xyz": "H 0.00 0.00 0.00; O 0.72 0.63 0.29; O -1.32 -0.94 -0.15; In -0.30 1.42 2.02; Sn -0.48 -2.12 1.36; In 1.58 0.27 -2.21; O -0.53 -0.55 2.74; In 2.58 0.07 1.23; O 1.87 -1.95 1.04; O 1.35 -1.85 -1.83; O -2.24 1.55 1.20; O -0.14 1.25 -2.85; In -3.19 -0.31 0.86; O -0.10 3.32 0.08; In -2.14 0.96 -2.37; O 3.31 -0.16 -0.78", "H's_wavenumbers_cm⁻¹": [3010, 1146, 950], "formation_energy_eV": {"r²SCAN": -1.4, "HSE06": -1.31, "DD-PBE0": -1.0, "HISS": -0.98, "HSE06, relaxed": -1.25}, "of_which_the_images'_correction_in_r²SCAN_eV": 0.1}, {"charge": "0", "searched_without": "any start from the hydroxyl beside trapped electrons, which with one electron may be a form too, and the lowest", "starting_structures": "2, of which 1 trapped their charge elsewhere in the film and 1 gave electrons to the conduction band", "no_form": "r²SCAN found none here, and the hybrids weren't tried."}, {"charge": "−1", "searched_as": "H⁻ on metal", "starting_structures": "45, of which 3 went to another place or bonding and 25 gave electrons to the conduction band", "hydrogen_is": "H on metal", "hydrogen": [{"nearest_O_Å": 2.383, "its_metals": "Sn at 1.89 Å (6 O), In at 2.11 Å (5 O), In at 2.44 Å (5 O)", "Bader_charge_e": -0.49}], "from_the_chosen_site_Å": 3.35, "film's_change": {"furthest_move": "O by 1.72 Å", "move_over_0.5_Å": "4 O, 2 In and 1 Sn", "bonds_broken": "5 In–O and 2 Sn–O", "bonds_made": "3 In–O and 1 Sn–O"}, "atoms_within_3.5_Å_xyz": "H 0.00 0.00 0.00; Sn 0.43 1.08 1.49; In -1.35 1.19 -1.10; O 2.12 1.07 0.17; In -1.34 -2.01 0.31; O -1.37 1.91 0.81; O -1.03 -0.78 2.14; O -2.01 -0.85 -1.37; O 0.78 -1.59 -1.87; In 2.53 -0.42 -1.32; O 0.48 -2.70 1.13; O 1.66 -0.16 2.55; O -0.34 1.05 -2.92; Sn -0.66 -0.96 -3.20; O -0.11 3.28 -1.16", "H's_wavenumbers_cm⁻¹": [1302, 1026, 813], "highest_filled_Kohn–Sham_level_with_over_8%_on_H,_where_near_or_over_the_valence_edge_eV": {"r²SCAN": -1.11, "HSE06": -1.92, "DD-PBE0": -2.62, "HISS": -2.77, "HSE06, relaxed": -1.95}, "formation_energy_eV": {"r²SCAN": 1.93, "HSE06": 1.65, "DD-PBE0": 1.33, "HISS": 1.08, "HSE06, relaxed": 1.6}, "of_which_the_images'_correction_in_r²SCAN_eV": 0.07}, {"charge": "−1", "searched_as": "a hydroxyl beside two trapped electrons", "starting_structures": "129, of which 91 gave electrons to the conduction band, 10 trapped their charge elsewhere in the film and 4 went to another place or bonding", "hydrogen_is": "a hydroxyl", "hydrogen": [{"nearest_O_Å": 1.012, "next_O_Å": 1.59, "between_those_O_Å": 2.54, "nearest_O's_metals": "Sn at 2.07 Å (6 O), Sn at 2.10 Å (4 O)", "Bader_charge_e": 0.65}], "trapped_electrons": {"of_the_highest_filled_level": "Sn with 4 O has 33% (and gains 1.05 e)"}, "from_the_chosen_site_Å": 3.43, "film's_change": {"furthest_move": "Sn by 2.60 Å", "move_over_0.5_Å": "2 Sn, 9 O and 3 In", "bonds_broken": "5 In–O and 5 Sn–O", "bonds_made": "8 In–O and 3 Sn–O"}, "atoms_within_3.5_Å_xyz": "H 0.00 0.00 0.00; O -0.01 -0.62 -0.80; O 0.47 1.27 0.82; Sn 1.13 0.11 -2.36; O 2.10 -0.96 1.49; O -2.57 -0.97 0.22; Sn -1.47 -2.01 -1.38; O -2.02 1.78 -0.97; In -0.22 2.80 -0.54; In 2.64 1.05 0.48; O 1.48 1.94 -1.53; O 2.66 -0.54 -1.09; O -0.54 -0.20 2.97; Sn 2.38 -2.23 -0.02; Sn 0.00 1.97 2.66; In -1.76 -1.79 2.21; O -1.02 -3.12 0.89; Sn -3.33 0.88 0.28", "H's_wavenumbers_cm⁻¹": [2799, 1154, 940], "trapped_electrons'_Kohn–Sham_level_eV": {"r²SCAN": -0.32, "HSE06": -0.88, "DD-PBE0": -1.55, "HISS": -1.43, "HSE06, relaxed": -1.03}, "formation_energy_eV": {"r²SCAN": 0.55, "HSE06": 0.46, "DD-PBE0": 0.15, "HISS": 0.31, "HSE06, relaxed": 0.42}, "of_which_the_images'_correction_in_r²SCAN_eV": 0.06, "relaxed_at_+1,_in_r²SCAN_at_the_lower_cutoff": {"over_the_form_given_at_+1_eV": 0.79, "film's_furthest_atom_from_its_first_place_Å": 2.59}}], "level_(+1/−1)_from_the_conduction_edge_eV": {"r²SCAN": 0.98, "HSE06": 0.89, "DD-PBE0": 0.57, "HISS": 0.64, "HSE06, relaxed": 0.84}, "that_level_with_each_form_at_−1_eV": {"searched as H⁻ on metal": {"r²SCAN": 1.66, "HSE06": 1.48, "DD-PBE0": 1.16, "HISS": 1.03, "HSE06, relaxed": 1.43}, "searched as a hydroxyl beside two trapped electrons": {"r²SCAN": 0.98, "HSE06": 0.89, "DD-PBE0": 0.57, "HISS": 0.64, "HSE06, relaxed": 0.84}}, "stable_charge_at_the_conduction_edge,_before_any_hop": {"r²SCAN": "+1", "HSE06": "+1", "DD-PBE0": "+1", "HISS": "+1", "HSE06, relaxed": "+1"}, "those_methods_agree_on_it": true, "notes": ["In the first form at −1, the film doesn't go back once the defect is undone, but in r²SCAN stays 0.47 eV over where it began.", "In the second form at −1, the film doesn't go back once the defect is undone, but in r²SCAN stays 1.28 eV over where it began."], "note_on_the_runs": "A run of rough relaxations has up to four, with the time of all and the steps of the longest.", "run_times": ["rough r²SCAN relaxations of a search, in our DFT code, 68 runs (154 to 155 atoms): 69 to 2,482 s each on 4 vCPUs (AMD EPYC, AMD EPYC 9755, Intel Xeon).", "relaxations with a learned potential, and not DFT, 2 runs (155 atoms): 7 s each on one shared H100.", "r²SCAN relaxation and single point, in our DFT code, 6 runs (154 to 155 atoms): 136 to 546 s each on 8 vCPUs (AMD EPYC, Intel Xeon).", "single points in HSE06, DD-PBE0, HISS, with the search for lower states, in our DFT code, 2 runs (155 atoms): 744 to 1,546 s each on 16 vCPUs (AMD EPYC, Intel Xeon Platinum 8488C).", "HSE06 relaxation and single point, in our DFT code, 2 runs (155 atoms): 624 to 1,005 s each on 16 vCPUs (AMD EPYC 9755, Intel Xeon).", "r²SCAN force constants by finite differences, in our DFT code, 3 runs (155 atoms): 288 to 424 s each on 8 vCPUs (AMD EPYC, Intel Xeon).", "single points in HSE06, DD-PBE0, HISS, with the search for lower states, in our DFT code, 2 runs (154 to 155 atoms): 45 to 54 s each on one H100.", "HSE06 relaxation and single point, in our DFT code, 2 runs (154 to 155 atoms): 21 s each on one H100.", "the molecule H₂ in each method, in our DFT code (2 atoms): 55 s on one H200.", "single points in r²SCAN, HSE06, DD-PBE0, HISS, with the search for lower states, in our DFT code (154 atoms): 137 s on one H100.", "single points in HSE06, with the search for lower states, in our DFT code (154 atoms): 36 s on one H100."]}